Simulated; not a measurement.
{"formula": "PbPdSi(P2O7)2", "space_group": "P2_1/m", "property": "electronic permittivity and Born charges", "method": {"name": "HSE06 perturbation theory, with the ions held, on the structure from r²SCAN", "program": "dft", "known_error": "In our tests of HSE06 on 19 crystals without moments, the electronic permittivity was typically 2% from the measured one, and at worst 35% too low."}, "notes": ["The indices and the reflectance, at normal incidence, hold well below the gap and above the vibrations, and the polarisability is by Clausius and Mossotti's relation. A single permittivity is a mean over directions, and the single index and the reflectance follow from the mean electronic permittivity. The principal indices are listed lowest first, and the birefringence is their spread.", "Tensors have x along a and y in the plane of a and b, and a Born tensor is that of the atom at its site's listed position, with a row for each direction of the field. An element's sites are numbered in the structure's order.", "The structure's stability wasn't tested in HSE06.", "The values leave out spin–orbit coupling.", "The remaining notes are on the crystal's structure and ground state.", "In our tests on compounds of Rh, Ir, Pd, Pt or Au with oxygen or a halogen, the gap in r²SCAN was typically 30 to 50% narrower than HSE06's, which may itself be too wide."], "values": {"electronic_permittivity": 3.1, "refractive_index": 1.76, "principal_refractive_indices": [1.711, 1.774, 1.794], "birefringence": 0.083, "reflectance_below_the_gap": 0.076, "electronic_polarisability_Å3_per_formula_unit": 24.7, "electronic_permittivity_tensor": [[3.15, 0, 0.12], [0, 3.15, 0], [0.12, 0, 2.99]], "born_charges_e": [{"site": "Pb", "mean": 3.19, "tensor": [[3.18, 0, 0.11], [0, 3.01, 0], [0.1, 0, 3.37]]}, {"site": "Pd", "mean": 1.72, "tensor": [[2.43, 0, 0.8], [0, 1.96, 0], [0.79, 0, 0.78]]}, {"site": "Si", "mean": 4.7, "tensor": [[4.45, 0.79, 0.53], [-0.69, 5.2, -0.06], [-0.18, 0.14, 4.46]]}, {"site": "P1", "mean": 3.92, "tensor": [[3.96, -0.05, -1.14], [0.22, 4.09, 0.34], [0.18, -0.14, 3.72]]}, {"site": "P2", "mean": 3.8, "tensor": [[3.41, -0.44, 0.26], [0.12, 4.06, -0.64], [0.05, -0.1, 3.92]]}, {"site": "O1", "mean": -1.88, "tensor": [[-1.33, 0.3, -0.1], [0.21, -2.28, 1.03], [-0.16, 0.94, -2.03]]}, {"site": "O2", "mean": -1.66, "tensor": [[-1.99, -0.94, 0.36], [-0.86, -1.6, 0.38], [0, 0.13, -1.4]]}, {"site": "O3", "mean": -1.86, "tensor": [[-2.15, -0.56, 0.48], [-0.5, -1.93, 0.48], [0.69, 0.34, -1.5]]}, {"site": "O4", "mean": -1.7, "tensor": [[-1.9, -0.92, 0.4], [-0.92, -1.68, 0.36], [0.05, 0.28, -1.51]]}, {"site": "O5", "mean": -1.81, "tensor": [[-1.14, 0.25, -0.37], [0.29, -1.38, 0.51], [-0.62, 0.44, -2.92]]}, {"site": "O6", "mean": -1.86, "tensor": [[-2.1, -0.79, -0.64], [-0.82, -2.04, -0.48], [-0.56, -0.4, -1.43]]}, {"site": "O7", "mean": -1.75, "tensor": [[-1.79, -0.16, 0.02], [-0.03, -2.31, 0.15], [0.02, 0.24, -1.16]]}]}, "structure": {"cell": {"a": 4.613, "b": 17.258, "c": 6.457, "beta": 102.1}, "sites": [["Pb", "2e", 0.1152, 0.25, 0.8623], ["Pd", "2e", 0.6236, 0.25, 0.3571], ["Si", "2a", 0, 0, 0], ["P", "4f", 0.1203, 0.1232, 0.3518], ["P", "4f", 0.432, 0.0861, 0.7774], ["O", "4f", 0.0655, 0.5683, 0.8059], ["O", "4f", 0.0677, 0.6702, 0.5247], ["O", "4f", 0.1578, 0.074, 0.872], ["O", "4f", 0.314, 0.1716, 0.236], ["O", "4f", 0.3271, 0.0718, 0.5268], ["O", "4f", 0.3442, 0.522, 0.159], ["O", "4f", 0.4652, 0.6685, 0.1859]], "relaxed_in": "r²SCAN", "starting_structure": "a calculated one from the Materials Project"}, "ground_state": {"method": "r²SCAN", "program": "dft", "energy_above_hull_meV_per_atom": 0, "magnetic_order": "none"}, "run_times": {"this_property": ["HSE06 single point (42 atoms, 10 k-points): 44 s on 16 vCPUs (Intel Xeon).", "HSE06 DFPT permittivity and Born charges with their ground state (42 atoms, 10 k-points, further k-points of its own for the field's response): 3.2 min on 32 vCPUs (Intel Xeon).", "Together these used 1.9 vCPU-hours."]}}